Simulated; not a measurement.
{"formula": "CaMoO3", "space_group": "P2_1/c", "property": "electric field gradients and quadrupole couplings", "method": {"name": "r²SCAN+U (U = 2.7 eV on Mo)", "program": "dft", "known_error": "In our tests on 74 crystals, none a known magnet or with a U, 83 quadrupole couplings lay typically 10% from the measured ones, but small ones can be far off, and in four salts with nearly degenerate d orbitals Fe's Mössbauer splittings were mostly 1.6 to 3 times too large."}, "notes": ["The gradients are for atoms at rest. Vzz is the tensor's principal value of largest size. A coupling is the size of eQVzz/h, for the isotope's tabulated quadrupole moment Q (Stone, IAEA, INDC(NDS)-0833, 2021). A site's number counts its element's sites in the structure's order.", "The gradients are those of the magnetic state, whose order, uneven filling of the orbitals or slight distortion can give a site a gradient or an asymmetry that the structure's symmetry forbids. Where it makes a site's atoms differ, the largest is given. An NQR line leaves out the hyperfine field of that order, which would split it.", "The remaining notes are on the crystal's structure and ground state.", "The gap in r²SCAN+U may be too narrow, but a U on Mo or W can also open a gap in a crystal that is really a metal.", "r²SCAN+U can choose the wrong magnetic order, or give one to a crystal that really has none.", "With a U, an order of the d orbitals can distort a crystal far more than it really does."], "caution": "Some of these results are doubtful; see the notes after them.", "values": {"sites": {"Ca": {"Vzz_1e21_V_per_m2": -1.95, "asymmetry": 0.48, "isotope": "43Ca", "quadrupole_coupling_size_MHz": 1.93, "highest_NQR_line_MHz": 0.403}, "Mo1": {"Vzz_1e21_V_per_m2": -8.27, "asymmetry": 0.47, "isotope": "95Mo", "quadrupole_coupling_size_MHz": 4.4, "highest_NQR_line_MHz": 1.27}, "Mo2": {"Vzz_1e21_V_per_m2": -8.12, "asymmetry": 0.66, "isotope": "95Mo", "quadrupole_coupling_size_MHz": 4.32, "highest_NQR_line_MHz": 1.21}, "O1": {"Vzz_1e21_V_per_m2": 4.85, "asymmetry": 0.61, "Vzz_axis": "towards a neighbouring Mo", "isotope": "17O", "quadrupole_coupling_size_MHz": 3.0, "highest_NQR_line_MHz": 0.848}, "O2": {"Vzz_1e21_V_per_m2": 3.49, "asymmetry": 0.14, "Vzz_axis": "at 19° to its shortest bond (to Mo)", "isotope": "17O", "quadrupole_coupling_size_MHz": 2.16, "highest_NQR_line_MHz": 0.645}, "O3": {"Vzz_1e21_V_per_m2": 4.55, "asymmetry": 0.95, "Vzz_axis": "at 19° to its shortest bond (to Mo)", "isotope": "17O", "quadrupole_coupling_size_MHz": 2.81, "highest_NQR_line_MHz": 0.75}}}, "structure": {"cell": {"a": 7.711, "b": 5.466, "c": 5.692, "beta": 90.03}, "sites": [["Ca", "4e", 0.2498, 0.0164, 0.4458], ["Mo", "2a", 0, 0, 0], ["Mo", "2b", 0.5, 0, 0], ["O", "4e", 0.0518, 0.1933, 0.7089], ["O", "4e", 0.2497, 0.5951, 0.5308], ["O", "4e", 0.4514, 0.2037, 0.6957]], "relaxed_in": "r²SCAN+U (U = 2.7 eV on Mo)", "starting_structure": "a measured one from the Crystallography Open Database"}, "ground_state": {"method": "r²SCAN+U", "program": "dft", "energy_above_hull_meV_per_atom": 0, "magnetic_order": "antiferromagnetic"}, "notes_on_the_results": {"notes": ["By Löwdin's projections, O1's p orbital along the axis of Vzz holds 1.59 electrons, and the two across it 1.72 each on average; O2's p orbital along the axis of Vzz holds 1.60 electrons, and the two across it 1.70 each on average; O3's p orbital along the axis of Vzz holds 1.59 electrons, and the two across it 1.71 each on average. These counts move charge from anions to cations, so they compare only between sites with like neighbours, and to about 0.03 electron. So small an imbalance says little about the gradient.", "Where the asymmetry is near 1, Vzz's sign and axis say little.", "The remaining notes are on the crystal's structure and ground state.", "The crystal's structure is within 0.1 Å of space group Pnma.", "The crystal's relaxation began in space group Pnma with 20 atoms in the primitive cell, and didn't keep that symmetry.", "The electrons with a U may settle in several states, and this is the lowest that a search found in this cell."]}, "run_times": {"this_property": ["r²SCAN+U single point with electric field gradients (20 atoms, 160 k-points, spin-polarised): 32 s on 16 vCPUs (AMD EPYC).", "r²SCAN+U single point (20 atoms, 160 k-points, spin-polarised): 84 s on 16 vCPUs (AMD EPYC).", "Together these used 31 vCPU-minutes."]}}